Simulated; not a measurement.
{"material": "amorphous SiO₂/largely crystalline HfO₂ with an oxide layer of In, at 10.9×10¹⁴ cations/cm²", "family": "thinner and thicker dipole layers between amorphous silica and largely crystalline hafnia", "design": {"dopant": "In", "codopant": null, "share": 50, "cations": 12}, "added_cations_1e14_per_cm2": {"In": 10.88}, "method": "Learned potentials made this structure. NEP89 quenched the two films, and PET-MAD relaxed them, and then, with every mass set to 25 u, melted the middle of the stack at 5000 K, held it at 3200 K for 4.5 ps, cooled it to 1400 K in 9 ps and then to 100 K, and relaxed it. r²SCAN at 500 eV (PAW, Γ point, dipole correction) then relaxed it for up to 12 steps, towards 0.12 eV/Å. Atoms tagged 0 stayed where the potentials put them, and those tagged 2 moved as one body. The undoped stacks' and crystalline oxides' values were calculated beforehand in the DFT code, with the same PAW files. A threshold shift is the vacuum step of a blank, which is the same stack with a layer of HfO₂, less this stack's. The blank's layer has as many cations as this one. What HSE06 adds to the blank is taken from a blank with eight. No cell was tested for whether bonds still join the silica to the hafnia.", "check_against_measurements": "At this dose the method failed its check. With La, Al and Y, mean shifts from the blank were 0.37 V off, where predicting no shift gives 0.29, though the three came out in the measured order. From the stack with no layer, which wasn't the check's zero, they were 0.20 V off. The measured values were interpolated or scaled from other doses, and the other elements and quantities are unchecked at this one. No measured shift was compared for In.", "limits": "There is no silicon channel, gate metal or fixed charge, and the layer was put at the interface by hand. The potentials have no explicit long-range electrostatics. PET-MAD's energies favour large dipoles more than r²SCAN's do, so it probably exaggerates differences between layers. The slab's free faces can set its gap. The melt's height is fixed by an assumed volume for each oxide, which the added thickness mostly repeats.", "note": "This is one small glass. Its step scatters from glass to glass by 0.6 to 1.2 V, depending on the layer, so only the mean of many is a prediction. A state's shares are as the DFT code divides it among the atoms, and another division would give other shares.", "zero_of_the_shifts": "The blank only adds HfO₂ to HfO₂, which should shift nothing, yet its vacuum step lies 0.41 ± 0.05 V from that of the stack with no layer, for an unknown cause. So the zero of these shifts is unsure by about that much, and those from the blank were mostly more negative than the measured ones. This layer's mean shift is negative from the blank and positive from the stack with no layer, so the calculation doesn't show which way it moves a threshold.", "threshold_shift_of_all_cells_V": {"mean": -0.212, "standard_error": 0.07, "cells": 126, "mean_from_the_stack_with_no_layer": 0.197}, "r2SCAN": {"vacuum_step_hafnia_less_silica_eV": -2.156, "slab_gap_eV": 1.909, "highest_filled_state_shares": {"O": 0.96, "Si": 0.03, "Hf": 0.0, "In": 0.01}, "lowest_empty_state_shares": {"O": 0.54, "Si": 0.03, "Hf": 0.04, "In": 0.39}, "threshold_shift_V": 0.747, "largest_force_left_eV_per_angstrom": 0.27, "dopants": {"In": {"effective_coordination_number": 4.7, "oxygen_bond_angstrom": 2.129, "share_of_its_oxygens_on_Si": 0.54, "share_of_its_oxygens_on_Hf": 0.59}}, "Si_O_Si_bridges": 35, "oxygens_on_one_Si": 26, "O_O_bonds": 0}, "structure_from_the_learned_potentials": {"cell_angstrom": [10.5, 10.5, 31.0], "elements": "O O Si O O O O O O O Si O O O Si Si O O Si Si O O Si Si O O Si O Si Si O Si Si Si Si Si O Si Si O Si O Si O O O O O Si O O O O O O Si O O O O O O O Si O O Si O O O O O Hf O O Hf O O O O O Hf Hf Hf O Hf O O O O Hf O O O Hf O O Hf Hf O O O O O O O Hf O O O Hf Hf Hf O O O O O O O O Hf O O O Hf Hf Hf O Hf O Hf O O Hf O O O O Hf Hf Hf O O O In In In O In O O O In O O In O O O O In In O In In O O In O In O O O", "tags": "010111010010110100001001011111000111000000000101000011110111110111111000211212212211112222212211112211211212211121122121221121121222211211221221111111111111111111111111111111", "positions_angstrom": [[8.918, 8.432, 8.668], [3.437, 9.642, 10.183], [9.775, 1.052, 7.434], [7.921, 9.997, 10.406], [0.275, 9.774, 10.436], [7.999, 4.15, 13.02], [4.837, 8.443, 8.266], [6.885, 9.888, 14.29], [6.283, 1.078, 8.882], [0.777, 1.049, 6.847], [7.373, 8.489, 14.906], [5.702, 6.305, 5.838], [2.832, 10.495, 15.273], [4.829, 6.568, 10.231], [7.134, 6.383, 6.71], [2.432, 9.494, 13.991], [3.78, 4.45, 5.583], [2.109, 9.531, 5.722], [1.842, 8.138, 6.564], [5.511, 2.351, 8.236], [8.83, 8.336, 18.758], [2.535, 3.349, 7.537], [4.111, 5.93, 6.234], [0.688, 0.838, 10.067], [6.579, 3.515, 8.014], [3.486, 7.656, 19.749], [1.332, 3.231, 11.587], [5.833, 4.751, 15.267], [2.577, 6.502, 13.822], [9.239, 9.05, 10.157], [4.159, 5.885, 7.858], [8.142, 3.76, 7.736], [2.794, 3.078, 9.106], [9.641, 5.361, 16.601], [5.17, 3.417, 15.943], [2.429, 7.29, 18.542], [8.94, 2.442, 7.135], [2.239, 0.499, 6.42], [9.228, 8.556, 7.078], [8.087, 7.658, 6.308], [5.133, 6.892, 8.701], [8.111, 5.044, 6.711], [3.501, 2.99, 6.272], [4.367, 2.756, 9.305], [4.866, 2.257, 6.762], [0.551, 1.766, 11.396], [2.849, 6.98, 5.915], [6.087, 6.101, 12.492], [3.508, 9.333, 8.596], [3.264, 0.193, 7.702], [6.653, 6.576, 8.252], [2.259, 8.384, 8.133], [9.281, 7.848, 11.218], [1.011, 6.406, 13.533], [4.739, 2.209, 14.941], [4.296, 9.816, 11.561], [0.204, 7.961, 6.62], [1.978, 3.939, 10.222], [7.482, 1.952, 11.184], [4.868, 8.402, 12.057], [3.261, 10.338, 12.777], [0.869, 9.446, 13.701], [8.663, 4.085, 9.246], [6.848, 0.721, 10.423], [5.508, 0.315, 11.293], [6.371, 2.667, 16.783], [4.81, 6.797, 11.826], [2.008, 1.564, 9.418], [8.958, 2.009, 18.155], [9.102, 10.183, 6.825], [2.8, 1.732, 5.49], [9.939, 0.973, 9.054], [10.376, 8.033, 25.084], [0.914, 2.371, 14.973], [8.553, 10.414, 21.852], [6.875, 2.785, 25.086], [1.58, 8.026, 21.585], [1.628, 4.078, 25.458], [3.376, 1.31, 23.696], [5.127, 7.897, 21.591], [10.374, 9.285, 23.5], [3.376, 2.784, 25.084], [5.119, 1.204, 20.276], [10.34, 1.713, 16.663], [6.755, 10.137, 19.771], [5.202, 6.485, 20.04], [8.626, 1.64, 25.51], [3.376, 6.561, 23.698], [6.877, 6.56, 23.698], [8.624, 9.328, 25.458], [8.626, 5.448, 23.985], [0.005, 0.087, 19.887], [10.376, 6.562, 23.694], [1.624, 1.638, 25.508], [10.123, 8.52, 17.335], [6.725, 4.866, 19.771], [5.039, 10.428, 21.816], [10.484, 9.134, 21.403], [3.376, 8.034, 25.085], [5.125, 1.638, 25.51], [5.192, 2.621, 21.758], [3.546, 2.461, 19.859], [10.375, 1.311, 23.698], [4.059, 3.948, 16.968], [1.518, 2.022, 17.985], [5.126, 6.888, 25.51], [7.196, 5.688, 14.041], [6.875, 9.284, 23.502], [10.375, 4.035, 23.504], [6.738, 2.262, 19.748], [7.018, 8.93, 21.439], [10.395, 4.121, 21.369], [6.877, 8.033, 25.085], [8.896, 7.932, 21.437], [1.885, 0.062, 21.73], [5.121, 4.079, 25.459], [8.622, 4.08, 25.46], [0.181, 10.312, 16.775], [6.876, 1.311, 23.698], [8.809, 2.747, 21.173], [8.628, 6.888, 25.51], [5.126, 0.198, 23.985], [3.068, 7.948, 17.151], [1.742, 5.036, 21.896], [3.375, 4.034, 23.5], [3.291, 3.732, 21.482], [6.996, 3.682, 21.391], [1.624, 0.198, 23.983], [1.03, 8.047, 18.758], [5.125, 5.448, 23.986], [5.125, 9.328, 25.458], [8.624, 0.199, 23.985], [6.875, 4.033, 23.502], [5.512, 6.943, 17.981], [3.319, 8.964, 21.393], [1.624, 9.329, 25.456], [8.434, 5.414, 17.708], [8.522, 5.162, 21.881], [3.376, 9.283, 23.501], [10.376, 2.784, 25.086], [1.768, 1.16, 19.853], [1.625, 5.448, 23.986], [1.624, 6.888, 25.51], [10.28, 5.145, 19.748], [2.599, 5.687, 18.529], [8.572, 1.008, 19.983], [8.723, 6.418, 19.863], [2.084, 4.015, 17.501], [4.764, 5.163, 21.552], [4.551, 6.432, 16.228], [8.924, 5.018, 15.182], [8.757, 1.874, 15.322], [0.121, 4.076, 16.858], [2.809, 1.903, 14.181], [10.429, 6.755, 16.493], [5.676, 10.21, 17.058], [8.57, 3.626, 11.126], [6.904, 7.452, 20.013], [3.445, 6.205, 12.466], [10.498, 4.021, 12.146], [1.339, 2.697, 21.027], [6.818, 8.663, 18.059], [10.243, 7.878, 12.962], [3.05, 5.62, 15.097], [9.72, 3.382, 14.064], [3.644, 9.938, 17.17], [8.357, 7.534, 13.98], [2.551, 3.092, 12.605], [7.56, 3.592, 18.213], [8.145, 8.801, 16.328], [6.833, 0.952, 15.576], [3.07, 8.043, 14.248], [3.448, 10.397, 19.389], [6.211, 7.35, 15.167]]}, "structure_after_r2SCAN": {"cell_angstrom": [10.5, 10.5, 31.0], "elements": "O O Si O O O O O O O Si O O O Si Si O O Si Si O O Si Si O O Si O Si Si O Si Si Si Si Si O Si Si O Si O Si O O O O O Si O O O O O O Si O O O O O O O Si O O Si O O O O O Hf O O Hf O O O O O Hf Hf Hf O Hf O O O O Hf O O O Hf O O Hf Hf O O O O O O O Hf O O O Hf Hf Hf O O O O O O O O Hf O O O Hf Hf Hf O Hf O Hf O O Hf O O O O Hf Hf Hf O O O In In In O In O O O In O O In O O O O In In O In In O O In O In O O O", "tags": "010111010010110100001001011111000111000000000101000011110111110111111000211212212211112222212211112211211212211121122121221121121222211211221221111111111111111111111111111111", "positions_angstrom": [[8.918, 8.432, 8.668], [3.455, 9.692, 10.165], [9.775, 1.052, 7.434], [7.945, 10.054, 10.417], [0.262, 9.869, 10.55], [8.132, 4.514, 13.039], [4.837, 8.443, 8.266], [7.162, 10.471, 14.107], [6.283, 1.078, 8.882], [0.777, 1.049, 6.847], [7.591, 9.059, 14.737], [5.702, 6.305, 5.838], [3.104, 10.937, 15.171], [4.779, 6.599, 10.236], [7.134, 6.383, 6.71], [2.61, 9.846, 13.995], [3.78, 4.45, 5.583], [2.109, 9.531, 5.722], [1.842, 8.138, 6.564], [5.511, 2.351, 8.236], [9.096, 9.082, 18.591], [2.535, 3.349, 7.537], [4.111, 5.93, 6.234], [0.653, 0.931, 10.106], [6.579, 3.515, 8.014], [3.661, 8.269, 19.621], [1.346, 3.358, 11.514], [5.908, 5.415, 15.208], [2.697, 6.827, 13.877], [9.239, 9.092, 10.147], [4.159, 5.885, 7.858], [8.142, 3.76, 7.736], [2.794, 3.078, 9.106], [9.826, 6.032, 16.47], [5.435, 3.946, 15.788], [2.657, 7.884, 18.373], [8.94, 2.442, 7.135], [2.239, 0.499, 6.42], [9.228, 8.556, 7.078], [8.087, 7.658, 6.308], [5.133, 6.892, 8.701], [8.111, 5.044, 6.711], [3.501, 2.99, 6.272], [4.367, 2.756, 9.305], [4.866, 2.257, 6.762], [0.437, 1.967, 11.344], [2.849, 6.98, 5.915], [6.298, 6.361, 12.347], [3.508, 9.333, 8.596], [3.264, 0.193, 7.702], [6.653, 6.576, 8.252], [2.259, 8.384, 8.133], [9.361, 7.888, 11.207], [1.165, 6.755, 13.465], [5.133, 2.758, 14.683], [4.345, 9.943, 11.5], [0.204, 7.961, 6.62], [1.977, 4.022, 10.137], [7.543, 2.061, 11.136], [4.926, 8.536, 12.002], [3.34, 10.516, 12.676], [1.023, 9.755, 13.829], [8.663, 4.085, 9.246], [6.899, 0.809, 10.411], [5.555, 0.438, 11.27], [6.781, 3.343, 16.512], [4.915, 6.939, 11.804], [2.011, 1.586, 9.475], [9.197, 2.696, 18.038], [9.102, 10.183, 6.825], [2.8, 1.732, 5.49], [9.939, 0.973, 9.054], [10.622, 8.774, 24.949], [1.376, 3.164, 15.1], [8.786, 11.165, 21.727], [7.121, 3.526, 24.952], [1.806, 8.761, 21.44], [1.874, 4.819, 25.323], [3.621, 2.051, 23.562], [5.356, 8.633, 21.417], [10.62, 10.025, 23.366], [3.621, 3.524, 24.949], [5.388, 1.943, 20.183], [10.638, 2.351, 16.65], [6.993, 10.875, 19.634], [5.449, 7.21, 19.882], [8.872, 2.38, 25.376], [3.621, 7.302, 23.564], [7.122, 7.301, 23.563], [8.87, 10.069, 25.324], [8.872, 6.188, 23.851], [0.262, 0.822, 19.768], [10.622, 7.303, 23.56], [1.87, 2.378, 25.374], [10.377, 9.156, 17.141], [6.946, 5.595, 19.622], [5.322, 11.149, 21.702], [10.721, 9.882, 21.276], [3.622, 8.775, 24.951], [5.371, 2.378, 25.375], [5.472, 3.359, 21.647], [3.789, 3.13, 19.812], [10.621, 2.052, 23.563], [4.254, 4.057, 16.853], [1.767, 2.726, 17.906], [5.372, 7.628, 25.376], [7.385, 6.192, 13.94], [7.12, 10.024, 23.367], [10.62, 4.776, 23.369], [6.989, 3.004, 19.61], [7.232, 9.674, 21.304], [10.642, 4.868, 21.226], [7.123, 8.774, 24.95], [9.129, 8.69, 21.297], [2.127, 0.786, 21.618], [5.367, 4.819, 25.324], [8.868, 4.821, 25.326], [0.512, 10.95, 16.702], [7.122, 2.052, 23.564], [9.057, 3.494, 21.034], [8.874, 7.628, 25.376], [5.371, 0.938, 23.851], [3.306, 8.639, 17.025], [1.987, 5.783, 21.762], [3.621, 4.775, 23.366], [3.529, 4.484, 21.355], [7.25, 4.436, 21.256], [1.87, 0.939, 23.848], [1.234, 8.598, 18.566], [5.371, 6.189, 23.851], [5.371, 10.069, 25.324], [8.87, 0.94, 23.85], [7.121, 4.774, 23.368], [5.752, 7.675, 17.831], [3.54, 9.675, 21.236], [1.869, 10.069, 25.322], [8.62, 6.15, 17.566], [8.757, 5.913, 21.746], [3.622, 10.023, 23.366], [10.622, 3.525, 24.952], [2.024, 1.918, 19.74], [1.87, 6.189, 23.851], [1.87, 7.628, 25.376], [10.501, 5.88, 19.606], [2.914, 6.297, 18.203], [8.824, 1.733, 19.865], [8.974, 7.18, 19.715], [2.329, 4.726, 16.937], [5.012, 5.899, 21.41], [4.736, 7.208, 16.074], [9.101, 5.598, 15.073], [9.147, 2.382, 15.188], [0.265, 4.745, 16.793], [3.117, 2.36, 14.199], [10.648, 7.393, 16.267], [5.938, 10.885, 16.884], [8.556, 3.791, 11.17], [7.15, 8.198, 19.87], [3.675, 6.334, 12.67], [10.619, 4.278, 12.087], [1.568, 3.44, 20.918], [7.087, 9.386, 17.916], [10.438, 8.292, 12.854], [3.091, 6.064, 15.28], [9.996, 3.962, 14.049], [3.92, 10.608, 17.145], [8.534, 8.039, 13.849], [2.611, 3.119, 12.451], [7.805, 4.293, 18.069], [8.379, 9.384, 16.151], [7.142, 1.57, 15.353], [3.24, 8.366, 14.267], [3.705, 11.063, 19.312], [6.383, 7.957, 14.967]]}, "run_times": ["melt and quench of 2 cells with the learned potential PET-MAD, 64 runs (174 atoms): 3,226 to 5,689 s each on 4 vCPUs (AMD EPYC, Intel Xeon).", "r²SCAN relaxation, 127 runs (174 atoms): 132 to 1,174 s each on 16 vCPUs (AMD EPYC, Intel Xeon).", "HSE06 single point, 4 runs (174 atoms): 539 to 1,012 s each on 16 vCPUs (AMD EPYC, Intel Xeon)."]}